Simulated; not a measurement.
{"formula": "AgSnF5", "space_group": "C2/c", "property": "spin–orbit splittings at the band edges", "method": {"name": "r²SCAN with spin–orbit coupling", "program": "dft", "known_error": "In our tests on 11 semiconductors with no atom heavier than tellurium, r²SCAN's split-off energies were typically 5% under the measured ones (in Carrier and Wei, arXiv:cond-mat/0403409), while its gaps are usually too narrow, and its spin splittings have had only one test against measurement (Sakano et al., arXiv:1205.3005)."}, "notes": ["The bands, and so the gap, were made self-consistent with spin–orbit coupling, with no atom moved.", "The crystal has an inversion, which with time reversal keeps every level twofold, so no band's spins are split.", "The remaining notes are on the crystal's structure and ground state.", "r²SCAN puts Cu's and Ag's filled d levels too high, so such a compound's gap is typically 1 to 2 eV too narrow, and can close."], "caution": "The crystal's structure or ground state is in some doubt; see the notes after the results.", "structure": {"cell": {"a": 9.196, "b": 6.722, "c": 8.168, "beta": 113.82}, "sites": [["Ag", "4e", 0, 0.5148, 0.25], ["Sn", "4a", 0, 0, 0], ["F", "4e", 0, 0.9694, 0.25], ["F", "8f", 0.0455, 0.2842, 0.503], ["F", "8f", 0.2248, 0.0607, 0.1089]], "relaxed_in": "r²SCAN", "starting_structure": "a calculated one from the Open Quantum Materials Database"}, "values": {"r²SCAN_gap_without_the_coupling_eV": 1.84, "r²SCAN_gap_with_the_coupling_eV": 1.76, "valence_top_at": "Γ", "conduction_bottom_at": "Γ", "valence_spin_splitting_meV": 0, "valence_spin_splitting_coefficient_α_eV_Å": 0, "conduction_spin_splitting_meV": 0, "conduction_spin_splitting_coefficient_α_eV_Å": 0}, "ground_state": {"method": "r²SCAN", "program": "dft", "energy_above_hull_meV_per_atom": 2, "magnetic_order": "none"}, "notes_on_the_results": {"notes": ["Without the coupling, the valence edge at Γ has three levels within 202 meV. With it, the second pair of levels there lies 78 meV lower than the first, and the third 210 meV lower. The closest fit to one threefold level has a split-off energy of 51 meV. That doesn't count as a value, since unrelated levels can fit an energy so far under their spread by chance.", "Without the coupling, the conduction edge isn't a threefold level that lies clear of the other bands, so it gets no split-off energy.", "The remaining notes are on the crystal's structure and ground state.", "The crystal's relaxation moved far from the starting structure."]}, "run_times": {"this_property": ["r²SCAN+SOC single point with band energies (14 atoms, 48 k-points, with a search for the band edges over many further k-points): 14 s on 16 vCPUs (AMD EPYC)."]}}